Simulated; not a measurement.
{"formula": "RhPd3Sn2", "space_group": "Pmc2_1", "property": "optical response and colour of a metal", "method": {"name": "r²SCAN", "program": "dft", "known_error": "In our tests on 21 metals, its reflectance near 633 nm missed the measured one by 4 percentage points in the median, but by 19 to 28 in copper, TiN and AuAl₂, and in an earlier test by 38 in VN."}, "notes": ["The spectrum is that of independent particles, without local fields or spin–orbit coupling. The free electrons' damping isn't calculated, but taken as 0.1 eV. The transitions between bands are smeared by 0.1 eV, and their lifetimes, which would smooth peaks and dips, are left out.", "A reflectance is a flat surface's at normal incidence, and the colour is that of its mirror reflection in daylight. They and ε are means over polarisations. The film is free-standing and has that mean ε, and the sunlight is AM1.5G. The sphere is far smaller than the wavelength, and a value for a range is a mean over photon energy.", "The lowest plasmon is taken as the first energy at which ε₁ rises through zero with an ε₂ under 2, or under 5 if that zero is sharp."], "structure": {"cell": {"a": 4.206, "b": 8.188, "c": 5.765}, "sites": [["Pd", "2a", 0, 0.0406, 0], ["Pd", "2a", 0, 0.3126, 0.4062], ["Pd", "2b", 0.5, 0.1851, 0.7216], ["Rh", "2b", 0.5, 0.4566, 0.1167], ["Sn", "2a", 0, 0.3668, 0.861], ["Sn", "2b", 0.5, 0.1439, 0.2575]], "relaxed_in": "r²SCAN", "starting_structure": "a guess, made by putting other elements into a known structure and scaling its cell"}, "values": {"unscreened_plasma_energy_of_free_electrons_eV": 3.22, "least_unscreened_plasma_energy_over_polarisations_eV": 2.55, "polarisation_of_plasmon_and_onset": "along a", "lowest_plasmon_eV": null, "interband_onset_eV": null, "reflectance_percent": {"450 nm": 49, "550 nm": 53, "633 nm": 60, "650 nm": 60}, "permittivity_at_633_nm": {"ε1": -5.8, "ε2": 19}, "interband_ε2": {"0.5 eV": 56, "0.75 eV": 64, "1 eV": 53, "1.25 eV": 34, "1.5 eV": 26, "2 eV": 18, "3 eV": 11, "5 eV": 7.2}, "plasmonic_quality_−ε1/ε2_at_633_nm": 0.31, "colour_CIELAB": {"L*": 79, "a*": 3, "b*": 5, "C*": 6}, "sunlight_absorbed_by_an_opaque_piece_percent": 40, "daylight_through_a_10_nm_film_percent": 29, "width_of_hyperbolic_range_eV": 0.0, "absorption_of_a_small_sphere_in_water_um2_per_um3": {"400 to 700 nm": 19, "700 to 1350 nm": 4.5}, "mean_interband_ε2_from_800_to_2500_nm": 47}, "ground_state": {"method": "r²SCAN", "program": "dft", "energy_above_hull_meV_per_atom": 2, "magnetic_order": "none"}, "notes_on_the_results": {"notes": ["The free electrons' plasma energy is 3.22 eV (4.0 along a, 2.9 along b and 2.6 along c). The plasmon is given for light polarised along a, where the crystal conducts best. That polarisation's ε₁ first rises through zero at 0.64 eV, but with an ε₂ of 61 that is too damped to count as a plasmon. That polarisation has no plasmon up to 24 eV.", "For light polarised along a, the ε₂ of the transitions between bands is already over 1 at 0.3 eV, the lowest energy that is looked at, so no onset is given.", "At 633 nm, depending on the polarisation, it reflects 59% along a, 63% along b and 58% along c, a contrast of 5 points.", "The absorption of a small sphere of it in water has no strong, clear peak between 0.5 and 5 eV, but rises to 55 μm² per μm³ by 5 eV. The sphere's plasmon needs ε₁ near −3.5 and a small ε₂.", "From 0.76 eV to 1.66 eV, ε₁ is negative for one polarisation and positive for another, and that is the widest of several such stretches. But to count as hyperbolic it has to be larger in size than ε₂ in both, and no such range is 0.05 eV wide. Within that stretch it comes nearest at 1.28 eV, where ε is −16 + 31i along a, −20 + 41i along b and 7.7 + 30i along c."]}, "run_times": {"this_property": ["r²SCAN single point with independent-particle optics (12 atoms, 320 k-points, 160-point k-mesh for the optics, 201 bands, k·p interpolation between the k-points): 5.8 min on 4 vCPUs (Intel Xeon)."]}}